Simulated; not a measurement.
{"material": "Ag₃In with Pt on 7 of 15 Ag sites and Sn on 1 of 5 In sites", "family": "alloyed compounds of solder joints and wire bonds", "design": {"compound": "Ag3In", "pad_additive": "Pt", "pad_percent": 50, "solder_additive": "Sn", "solder_percent": 10}, "formula": "Ag8Pt7In4Sn", "started_from": "a measured structure of the plain compound (Campbell et al., Canadian Journal of Chemistry, 1970; Crystallography Open Database 1510013)", "space_group_of_that_start": "Pm-3m", "method": "r²SCAN, at 0 K, with the cell and atoms relaxed and without spin–orbit coupling", "check_against_measurements": {"summary": "For plain compounds the change of volume passed its check against diffraction, where differences between two missed by 1.6 percentage points (root mean square, 106 crystals), or 2.1 for those of Fe and Co (19). So did an additive's effect on it in alloys without Fe or Co, missing by 0.8 in 10 series. The heat was compared with calorimetry on 52 crystals, and on 11 additions, whose effects it missed by 3.7 kJ for each mole of atoms, against a bar of 2.5, and the energy above rivals is unchecked.", "properties": {"change of volume": {"bar": "missed, with an error in an additive's effect of 1.01 percentage points in alloys with Fe or Co, the only ones that missed, against a bar of 1 and 1.7 for predicting no change", "least_change_taken_as_resolved": "2.2 percentage points"}, "heat of reaction": {"bar": "missed, with an error in a change of 11 kJ for each mole of atoms, against a bar of 8 and 27 for predicting no change", "least_change_taken_as_resolved": "11.1 kJ/mol of atoms"}}}, "warnings": "The compound is in the lowest of the ordered structures that were tried, which isn't always the one that is known, and it may form only when hot or under pressure. Most measured compounds of Cu, Ni, Fe and Co give out more heat than is calculated, so a positive heat needn't mean that one doesn't form. The rivals are the elements and a list of binary compounds, calculated in the same way, with no solid solutions or ternary compounds. Phonons aren't tested.", "volume_change_on_forming_from_the_solid_elements_percent": -9.26, "heat_of_formation_kJ_per_mole_of_atoms": -25.19, "energy_above_its_rivals_kJ_per_mole_of_atoms": 9.37, "rivals_lowest_mixture_by_shares_of_the_atoms": {"Ag": 0.4, "Pt3In2": 0.5, "PtSn": 0.1}, "largest_move_of_an_atom_on_relaxing_angstrom": 0.16, "largest_strain_of_the_cells_shape_percent": 4.2, "passes_the_test_of_stability": false, "test_of_stability": "On relaxing, no atom moves by over 0.6 Å and the cell's shape strains by at most 12%. The crystal also lies at most 5 kJ for each mole of atoms above its rivals, or, if the compound without additives already lies above its own rivals, at most 5 kJ more than that.", "volume_cubic_angstrom_per_atom": 17.149, "density_g_per_cm3": 13.588, "structure_before_relaxing": {"cell_angstrom": [[5.791, 0.0, 0.0], [0.0, 7.0925, 0.0], [-2.8955, -2.3642, 8.3586]], "symbols": ["Ag", "Pt", "Ag", "In", "Ag", "Pt", "Ag", "In", "Ag", "Pt", "Ag", "In", "Pt", "Pt", "Ag", "In", "Pt", "Pt", "Ag", "Sn"], "fractional_positions": [[0.1, 0.9, 0.7], [0.2, 0.3, 0.9], [0.5, 0.0, 0.0], [0.0, 0.0, 0.0], [0.9, 0.1, 0.3], [0.0, 0.5, 0.5], [0.3, 0.2, 0.6], [0.8, 0.2, 0.6], [0.7, 0.3, 0.9], [0.8, 0.7, 0.1], [0.1, 0.4, 0.2], [0.6, 0.4, 0.2], [0.5, 0.5, 0.5], [0.6, 0.9, 0.7], [0.9, 0.6, 0.8], [0.4, 0.6, 0.8], [0.3, 0.7, 0.1], [0.4, 0.1, 0.3], [0.7, 0.8, 0.4], [0.2, 0.8, 0.4]]}, "structure_after_relaxing": {"cell_angstrom": [[5.8669, -0.1379, -0.0946], [-0.1691, 7.0918, 0.1203], [-3.0146, -2.1526, 8.2598]], "symbols": ["Ag", "Pt", "Ag", "In", "Ag", "Pt", "Ag", "In", "Ag", "Pt", "Ag", "In", "Pt", "Pt", "Ag", "In", "Pt", "Pt", "Ag", "Sn"], "fractional_positions": [[0.10234, 0.90694, 0.70143], [0.1964, 0.30188, 0.90081], [0.50353, 0.00114, 0.00232], [0.00525, -0.00815, -2e-05], [0.89791, 0.10184, 0.30011], [0.00504, 0.50526, 0.50054], [0.29489, 0.20176, 0.59917], [0.79317, 0.20986, 0.59947], [0.69557, 0.29475, 0.90005], [0.79969, 0.69701, 0.10088], [0.08908, 0.39029, 0.19559], [0.58695, 0.40788, 0.20563], [0.50121, 0.50035, 0.50027], [0.59853, 0.89893, 0.69585], [0.89934, 0.60093, 0.80012], [0.40085, 0.60125, 0.80165], [0.30003, 0.69884, 0.09951], [0.39853, 0.09721, 0.3018], [0.71552, 0.80506, 0.4023], [0.21616, 0.78696, 0.39253]]}, "additives_sites": "One ordered arrangement, the lowest that the learned potential PET-MAD found on relaxing candidates. It also gave the starting volume.", "run_times": ["search of arrangements with the learned potential PET-MAD (20 atoms): 70 s on 16 vCPUs (AMD EPYC).", "r²SCAN relaxation of the cell, 2 runs (20 atoms): 733 to 977 s each on 16 vCPUs (Intel Xeon).", "r²SCAN bands in the DFT code (20 atoms): 309 s on 16 vCPUs (Intel Xeon)."]}